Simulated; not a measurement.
{"formula": "TmWO4Cl", "space_group": "P-1", "property": "orbital make-up of the electronic states", "method": {"name": "r²SCAN, with Löwdin's projections of the states", "program": "our DFT code", "known_error": "In our tests on 61 crystals, our DFT code and VASP agreed within 0.05 eV on a centre and 1 point on a share nine times in ten, but another choice of orbitals often changes a share by 10 to 60% of itself, and typically moves a centre by 0.1 eV, or by 0.3 for an early metal's d and 0.7 for a metal's p."}, "notes": ["Our DFT code projects the states on free atoms' orbitals, made orthogonal by Löwdin's method, and our own script averages over energy, so counts and shares are approximate.", "A shell's centre is the mean energy of the middle 80% of its filled states, over all its element's atoms, and its marks are the means around their 10% and 90% points. Its count includes its share of the bonds, so a formally empty shell has one too.", "What a shell has below the lowest energy that is counted, as in the 2s bands of N, O and F, is left out, so its count can be short.", "Energies are from the valence-band top, and states are counted down to −12 eV. A shell may have gaps between its marks, so its centre is a mean and needn't be a level. Weight in a distant band can pull a mark far out, and the centre too.", "The shares of the highest filled and the lowest empty state are means over any states that are degenerate with them. Those within 0.3 eV can differ, since a flatter band nearby can outweigh that state.", "The rest of the states lies in shells that aren't named, such as most elements' outer s, or in no orbital, as between the atoms. Most metals' empty p shells aren't projected on, so their neighbours' counts and shares take in part of that weight.", "The d shell of Tm is wide enough to take in part of the neighbours' states, so its weight in the filled states can be too high.", "These states are calculated without spin–orbit coupling, which would split W 5d.", "The remaining notes are on the crystal's structure and ground state.", "Tm is calculated as trivalent, with its 4f electrons held in the core, so their moment and levels are left out. Its PAW file is pslibrary's, regenerated with an added f projector that was set by agreement with VASP.", "Tm's empty 4f level may really lie below the conduction band, and narrow the gap.", "The gap in r²SCAN is usually too narrow, unless a real 4f level lies inside it.", "The ground state's values with spin–orbit coupling are our DFT code's without it, plus the changes that VASP finds in r²SCAN, since our DFT code can't add it with our PAW files that hold 4f electrons in the core."], "structure": {"cell": {"a": 5.904, "b": 6.513, "c": 6.859, "alpha": 73.71, "beta": 76.99, "gamma": 70.55}, "sites": [["Tm", "2i", 0.2419, 0.2024, 0.3687], ["W", "2i", 0.3817, 0.3553, 0.7646], ["O", "2i", 0.092, 0.5194, 0.6991], ["O", "2i", 0.3581, 0.2526, 0.0321], ["O", "2i", 0.4195, 0.4752, 0.3108], ["O", "2i", 0.4759, 0.1288, 0.631], ["Cl", "2i", -0.0005, 0.031, 0.7303]], "relaxed_in": "r²SCAN", "starting_structure": "a calculated one from the Materials Project"}, "values": {"filled_shells": {"Tm 5d": {"electrons_per_atom": 1.1, "centre_eV": -3.24, "lower_mark_eV": -5.0, "upper_mark_eV": -1.1}, "W 5d": {"electrons_per_atom": 3.1, "centre_eV": -4.47, "lower_mark_eV": -5.2, "upper_mark_eV": -3.3}, "O 2p": {"electrons_per_atom": 4.8, "centre_eV": -2.93, "lower_mark_eV": -4.9, "upper_mark_eV": -1.1}, "Cl 3p": {"electrons_per_atom": 5.5, "centre_eV": -1.04, "lower_mark_eV": -2.5, "upper_mark_eV": -0.3}}, "shares_within_0.3_eV_of_the_valence_band_top_percent": {"Cl 3p": 87, "O 2p": 9, "Tm 5d": 2, "the rest": 1}, "shares_within_0.3_eV_of_the_conduction_band_bottom_percent": {"W 5d": 54, "O 2p": 23, "Tm 5d": 19, "Cl 3p": 1, "the rest": 4}, "shares_of_the_highest_filled_state_percent": {"Cl 3p": 90, "O 2p": 7, "Tm 5d": 3, "the rest": 1}, "shares_of_the_lowest_empty_state_percent": {"W 5d": 53, "Tm 5d": 24, "O 2p": 18, "Cl 3p": 2, "the rest": 2}}, "ground_state": {"method": "r²SCAN", "program": "our DFT code", "energy_above_hull_meV_per_atom": 0, "magnetic_order_without_4f_moments": "none"}, "run_times": {"this_property": ["Our DFT code, r²SCAN single point with density of states (14 atoms, 100 k-points, 900-point k-mesh for the density of states): 39 s on 16 vCPUs (AMD EPYC)."]}}